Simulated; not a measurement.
{"material": "In₀.₄₃₇₅Ga₀.₅₆₂₅As₀.₉₃₇₅Sb₀.₀₆₂₅/Hg₀.₀₆₂₅Cd₀.₉₃₇₅S₀.₈₁₂₅Se₀.₀₆₂₅Te₀.₁₂₅ on InP(110)", "family": "junctions between semiconductors of different families", "design": {"substrate": "InP", "face": "110", "first": "In0.4375Ga0.5625As0.9375Sb0.0625", "second": "Hg0.0625Cd0.9375S0.8125Se0.0625Te0.125"}, "junction": "In₀.₄₃₇₅Ga₀.₅₆₂₅As₀.₉₃₇₅Sb₀.₀₆₂₅/Hg₀.₀₆₂₅Cd₀.₉₃₇₅S₀.₈₁₂₅Se₀.₀₆₂₅Te₀.₁₂₅ on InP(110)", "substrate": "InP", "face": "110", "method": "VASP. Each layer is strained to the substrate's lattice and relaxed in r²SCAN+rVV10. Its band edges are HSE06's, plus the shift that spin–orbit coupling gives the valence edge in r²SCAN. A superlattice of the two, relaxed in r²SCAN, lines them up. An alloy's conduction edge is the centre of its lowest unfolded valley. Its valence edge comes from the centre of its cell's three top levels, split again by the standard three-band formula, with its parents' calculated splitting under this strain and the cell's own strength of spin–orbit coupling.", "check_against_measurements": {"summary": "Against 14 measured junctions between families, the barrier for holes missed by 0.38 eV on average and by up to 0.75. Ten have germanium or its tin alloy as one side, six of them from one laboratory, and all ten steps came out too large in size. Only two join a III–V to a II–VI, and both came out about 0.2 eV too small. The other two, with silicon and copper chloride, came out 0.6 eV too small, and silicon-rich layers were left out of these rules after that was seen. Ten were measured on (001), where the offset depends on the interface's make-up, and all were calculated on (110). Barriers for electrons missed by 0.34 on average, their changes were no better than predicting none, and the gaps weren't scored.", "properties": {"barrier for holes": {"bar": "missed, with values 0.38 eV off on average against a bar of 0.34, though its error in a change is 0.17 where predicting no change has 0.49", "least_change_taken_as_resolved": "0.65 eV"}}, "failed": {"barrier for electrons": "an error in a change of 0.34 eV, against a bar of 0.17 and 0.33 for predicting no change"}}, "limits": "The atoms are at rest and the interfaces abrupt. Each layer is taken as coherent and uniform, whether or not it could be grown so. This method's gaps are mostly too small, by up to about 0.3 eV in cubic III–V compounds, 0.5 in cubic II–VI ones and 0.9 in ZnO, so it can close a narrow gap that is really open. Real interfaces between families mix and dope each other, which is left out. Against the centre of the top levels in cells of 256 atoms, in r²SCAN without spin–orbit coupling, an alloy's valence edge was mostly within 0.04 eV, but up to 0.12 too low in alloys of very unlike anions, whose highest, partly localised level lay up to 0.18 above it. The small cell also mixes the valleys, so the conduction edge can lie 0.3 eV above the cell's lowest level, and is then uncertain by about 0.1.", "definition": "A barrier is the step in energy that a carrier meets in passing from the first layer into the second, as the mean of the superlattice's two interfaces. For electrons it is the second layer's conduction edge less the first's, and for holes the first layer's valence edge less the second's.", "barriers_eV": {"HSE06": {"electrons": 0.057, "holes": 0.924}, "HSE06 with spin–orbit coupling": {"electrons": 0.057, "holes": 0.937}}, "alignment_as_calculated": "of type I, with both carriers in the first layer, though its smaller barrier is near enough to zero for the method's error to change the type", "first_layer": {"material": "In0.4375Ga0.5625As0.9375Sb0.0625", "cell": "one special quasirandom structure of 32 atoms", "unstrained_a_by_Vegards_law_A": 5.87, "mean_strain_in_plane_percent": 0.26, "strain_along_growth_axis_percent": -0.13, "mean_tensile_stress_in_plane_GPa": 0.4, "mean_bond_lengths_A": {"Ga–As": 2.476, "Ga–Sb": 2.598, "In–As": 2.623, "In–Sb": 2.74}, "band_gap_eV": {"HSE06": 0.64, "HSE06 with spin–orbit coupling": 0.529}, "HSE06_valleys_above_conduction_edge_eV": {"Γ": [0.0], "L": [0.82, 0.8, 0.85, 0.84], "X": [1.36, 1.35, 1.26], "Δ": [1.37, 1.37, 1.28]}, "splitting_of_top_two_valence_bands_from_its_parents_under_this_strain_eV": 0.019, "small_cells_own_highest_level_above_the_valence_edge_eV": 0.027, "structure_before_relaxing": {"cell_A": [[8.323, 0.0, 0.0], [0.0, 11.77, 0.0], [0.0, 0.0, 8.289]], "symbols": ["In", "As", "In", "As", "In", "As", "In", "As", "In", "As", "In", "As", "Ga", "As", "Ga", "As", "In", "As", "Ga", "As", "Ga", "As", "Ga", "As", "Ga", "As", "Ga", "Sb", "Ga", "As", "Ga", "As"], "positions_A": [[0.0, 0.0, 1.036], [0.0, 1.471, 3.108], [2.081, 2.942, 3.108], [2.081, 4.414, 1.036], [0.0, 0.0, 5.18], [0.0, 1.471, 7.253], [2.081, 2.942, 7.253], [2.081, 4.414, 5.18], [0.0, 5.885, 1.036], [0.0, 7.356, 3.108], [2.081, 8.828, 3.108], [2.081, 10.299, 1.036], [0.0, 5.885, 5.18], [0.0, 7.356, 7.253], [2.081, 8.828, 7.253], [2.081, 10.299, 5.18], [4.161, 0.0, 1.036], [4.161, 1.471, 3.108], [6.242, 2.942, 3.108], [6.242, 4.414, 1.036], [4.161, 0.0, 5.18], [4.161, 1.471, 7.253], [6.242, 2.942, 7.253], [6.242, 4.414, 5.18], [4.161, 5.885, 1.036], [4.161, 7.356, 3.108], [6.242, 8.828, 3.108], [6.242, 10.299, 1.036], [4.161, 5.885, 5.18], [4.161, 7.356, 7.253], [6.242, 8.828, 7.253], [6.242, 10.299, 5.18]]}, "structure_after_relaxing": {"cell_A": [[8.323, 0.0, 0.0], [0.0, 11.77, 0.0], [0.0, 0.0, 8.29]], "symbols": ["In", "As", "In", "As", "In", "As", "In", "As", "In", "As", "In", "As", "Ga", "As", "Ga", "As", "In", "As", "Ga", "As", "Ga", "As", "Ga", "As", "Ga", "As", "Ga", "Sb", "Ga", "As", "Ga", "As"], "positions_A": [[0.034, 0.061, 1.02], [-0.085, 1.591, 3.131], [2.116, 3.015, 3.161], [2.185, 4.53, 1.038], [-0.049, -0.028, 5.198], [-0.092, 1.616, 7.231], [2.119, 3.019, 7.205], [2.075, 4.638, 5.182], [-0.057, 5.907, 1.015], [-0.09, 7.329, 3.229], [2.115, 8.778, 3.139], [2.081, 10.21, 0.933], [-0.039, 5.897, 5.2], [0.007, 7.413, 7.131], [2.123, 8.785, 7.205], [2.186, 10.326, 5.268], [4.132, 0.051, 1.022], [4.242, 1.47, 3.234], [6.202, 2.988, 3.149], [6.133, 4.333, 1.027], [4.213, -0.033, 5.199], [4.257, 1.493, 7.129], [6.204, 2.992, 7.221], [6.236, 4.443, 5.199], [4.215, 5.894, 1.021], [4.248, 7.222, 3.126], [6.203, 8.685, 3.237], [6.247, 10.08, 1.047], [4.192, 5.884, 5.198], [4.169, 7.305, 7.235], [6.213, 8.7, 7.136], [6.138, 10.187, 5.183]]}}, "second_layer": {"material": "Hg0.0625Cd0.9375S0.8125Se0.0625Te0.125", "cell": "one special quasirandom structure of 32 atoms", "unstrained_a_by_Vegards_law_A": 5.964, "mean_strain_in_plane_percent": -1.32, "strain_along_growth_axis_percent": 1.37, "mean_tensile_stress_in_plane_GPa": -1.0, "mean_bond_lengths_A": {"Cd–S": 2.54, "Cd–Se": 2.635, "Cd–Te": 2.761, "Hg–S": 2.572, "Hg–Te": 2.752}, "band_gap_eV": {"HSE06": 1.621, "HSE06 with spin–orbit coupling": 1.522}, "HSE06_valleys_above_conduction_edge_eV": {"Γ": [0.0], "L": [1.92, 1.91, 1.73, 1.76], "X": [2.36, 2.34, 2.2], "Δ": [2.45, 2.44, 2.29]}, "splitting_of_top_two_valence_bands_from_its_parents_under_this_strain_eV": 0.063, "small_cells_own_highest_level_above_the_valence_edge_eV": 0.038, "structure_before_relaxing": {"cell_A": [[8.323, 0.0, 0.0], [0.0, 11.77, 0.0], [0.0, 0.0, 8.502]], "symbols": ["Hg", "S", "Cd", "S", "Cd", "Te", "Cd", "S", "Cd", "S", "Cd", "S", "Cd", "Se", "Cd", "S", "Cd", "S", "Cd", "Te", "Cd", "S", "Cd", "S", "Cd", "S", "Cd", "S", "Cd", "S", "Cd", "S"], "positions_A": [[0.0, 0.0, 1.063], [0.0, 1.471, 3.188], [2.081, 2.942, 3.188], [2.081, 4.414, 1.063], [0.0, 0.0, 5.314], [0.0, 1.471, 7.439], [2.081, 2.942, 7.439], [2.081, 4.414, 5.314], [0.0, 5.885, 1.063], [0.0, 7.356, 3.188], [2.081, 8.828, 3.188], [2.081, 10.299, 1.063], [0.0, 5.885, 5.314], [0.0, 7.356, 7.439], [2.081, 8.828, 7.439], [2.081, 10.299, 5.314], [4.161, 0.0, 1.063], [4.161, 1.471, 3.188], [6.242, 2.942, 3.188], [6.242, 4.414, 1.063], [4.161, 0.0, 5.314], [4.161, 1.471, 7.439], [6.242, 2.942, 7.439], [6.242, 4.414, 5.314], [4.161, 5.885, 1.063], [4.161, 7.356, 3.188], [6.242, 8.828, 3.188], [6.242, 10.299, 1.063], [4.161, 5.885, 5.314], [4.161, 7.356, 7.439], [6.242, 8.828, 7.439], [6.242, 10.299, 5.314]]}, "structure_after_relaxing": {"cell_A": [[8.323, 0.0, 0.0], [0.0, 11.77, 0.0], [0.0, 0.0, 8.55]], "symbols": ["Hg", "S", "Cd", "S", "Cd", "Te", "Cd", "S", "Cd", "S", "Cd", "S", "Cd", "Se", "Cd", "S", "Cd", "S", "Cd", "Te", "Cd", "S", "Cd", "S", "Cd", "S", "Cd", "S", "Cd", "S", "Cd", "S"], "positions_A": [[-0.018, -0.089, 1.173], [0.047, 1.419, 3.248], [2.102, 2.946, 3.218], [2.128, 4.42, 1.124], [0.005, -0.202, 5.186], [0.035, 1.421, 7.422], [2.227, 3.12, 7.496], [2.12, 4.422, 5.31], [0.147, 5.995, 1.13], [0.022, 7.387, 3.247], [2.095, 8.848, 3.213], [2.134, 10.257, 1.106], [0.011, 5.848, 5.289], [0.02, 7.381, 7.448], [2.129, 8.946, 7.481], [2.133, 10.239, 5.312], [4.166, 0.038, 1.082], [4.128, 1.401, 3.234], [6.24, 2.789, 3.356], [6.216, 4.408, 1.11], [4.148, -0.006, 5.343], [4.111, 1.396, 7.466], [6.079, 2.967, 7.314], [6.204, 4.449, 5.283], [4.036, 6.093, 1.072], [4.138, 7.379, 3.238], [6.227, 8.797, 3.205], [6.18, 10.238, 1.108], [4.149, 5.955, 5.33], [4.136, 7.388, 7.446], [6.188, 8.897, 7.489], [6.187, 10.233, 5.311]]}}, "superlattice_before_relaxing": {"cell_A": [[8.323, 0.0, 0.0], [0.0, 11.77, 0.0], [0.0, 0.0, 33.68]], "symbols": ["In", "As", "In", "As", "In", "As", "In", "As", "In", "As", "In", "As", "Ga", "As", "Ga", "As", "In", "As", "Ga", "As", "Ga", "As", "Ga", "As", "Ga", "As", "Ga", "Sb", "Ga", "As", "Ga", "As", "In", "As", "In", "As", "In", "As", "In", "As", "In", "As", "In", "As", "Ga", "As", "Ga", "As", "In", "As", "Ga", "As", "Ga", "As", "Ga", "As", "Ga", "As", "Ga", "Sb", "Ga", "As", "Ga", "As", "Hg", "S", "Cd", "S", "Cd", "Te", "Cd", "S", "Cd", "S", "Cd", "S", "Cd", "Se", "Cd", "S", "Cd", "S", "Cd", "Te", "Cd", "S", "Cd", "S", "Cd", "S", "Cd", "S", "Cd", "S", "Cd", "S", "Hg", "S", "Cd", "S", "Cd", "Te", "Cd", "S", "Cd", "S", "Cd", "S", "Cd", "Se", "Cd", "S", "Cd", "S", "Cd", "Te", "Cd", "S", "Cd", "S", "Cd", "S", "Cd", "S", "Cd", "S", "Cd", "S"], "positions_A": [[0.034, 0.061, 1.02], [8.238, 1.591, 3.131], [2.116, 3.015, 3.161], [2.185, 4.53, 1.038], [8.274, 11.742, 5.198], [8.23, 1.616, 7.231], [2.119, 3.019, 7.205], [2.075, 4.638, 5.182], [8.266, 5.907, 1.015], [8.233, 7.329, 3.229], [2.115, 8.778, 3.139], [2.081, 10.21, 0.933], [8.284, 5.897, 5.2], [0.007, 7.413, 7.131], [2.123, 8.785, 7.205], [2.186, 10.326, 5.268], [4.132, 0.051, 1.022], [4.242, 1.47, 3.234], [6.202, 2.988, 3.149], [6.133, 4.333, 1.027], [4.213, 11.737, 5.199], [4.257, 1.493, 7.129], [6.204, 2.992, 7.221], [6.236, 4.443, 5.199], [4.215, 5.894, 1.021], [4.248, 7.222, 3.126], [6.203, 8.685, 3.237], [6.247, 10.08, 1.047], [4.192, 5.884, 5.198], [4.169, 7.305, 7.235], [6.213, 8.7, 7.136], [6.138, 10.187, 5.183], [0.034, 0.061, 9.31], [8.238, 1.591, 11.422], [2.116, 3.015, 11.451], [2.185, 4.53, 9.328], [8.274, 11.742, 13.488], [8.23, 1.616, 15.521], [2.119, 3.019, 15.495], [2.075, 4.638, 13.472], [8.266, 5.907, 9.306], [8.233, 7.329, 11.52], [2.115, 8.778, 11.43], [2.081, 10.21, 9.223], [8.284, 5.897, 13.49], [0.007, 7.413, 15.421], [2.123, 8.785, 15.495], [2.186, 10.326, 13.558], [4.132, 0.051, 9.312], [4.242, 1.47, 11.525], [6.202, 2.988, 11.439], [6.133, 4.333, 9.317], [4.213, 11.737, 13.489], [4.257, 1.493, 15.42], [6.204, 2.992, 15.511], [6.236, 4.443, 13.489], [4.215, 5.894, 9.311], [4.248, 7.222, 11.416], [6.203, 8.685, 11.528], [6.247, 10.08, 9.337], [4.192, 5.884, 13.489], [4.169, 7.305, 15.526], [6.213, 8.7, 15.427], [6.138, 10.187, 13.473], [8.304, 11.681, 17.754], [0.047, 1.419, 19.829], [2.102, 2.946, 19.799], [2.128, 4.42, 17.705], [0.005, 11.568, 21.767], [0.035, 1.421, 24.003], [2.227, 3.12, 24.077], [2.12, 4.422, 21.89], [0.147, 5.995, 17.711], [0.022, 7.387, 19.828], [2.095, 8.848, 19.794], [2.134, 10.257, 17.687], [0.011, 5.848, 21.869], [0.02, 7.381, 24.029], [2.129, 8.946, 24.062], [2.133, 10.239, 21.893], [4.166, 0.038, 17.663], [4.128, 1.401, 19.815], [6.24, 2.789, 19.937], [6.216, 4.408, 17.691], [4.148, 11.764, 21.924], [4.111, 1.396, 24.047], [6.079, 2.967, 23.895], [6.204, 4.449, 21.864], [4.036, 6.093, 17.653], [4.138, 7.379, 19.818], [6.227, 8.797, 19.785], [6.18, 10.238, 17.688], [4.149, 5.955, 21.911], [4.136, 7.388, 24.026], [6.188, 8.897, 24.07], [6.187, 10.233, 21.892], [8.304, 11.681, 26.304], [0.047, 1.419, 28.379], [2.102, 2.946, 28.349], [2.128, 4.42, 26.255], [0.005, 11.568, 30.317], [0.035, 1.421, 32.552], [2.227, 3.12, 32.627], [2.12, 4.422, 30.44], [0.147, 5.995, 26.261], [0.022, 7.387, 28.378], [2.095, 8.848, 28.344], [2.134, 10.257, 26.236], [0.011, 5.848, 30.419], [0.02, 7.381, 32.578], [2.129, 8.946, 32.612], [2.133, 10.239, 30.443], [4.166, 0.038, 26.213], [4.128, 1.401, 28.365], [6.24, 2.789, 28.487], [6.216, 4.408, 26.24], [4.148, 11.764, 30.474], [4.111, 1.396, 32.597], [6.079, 2.967, 32.444], [6.204, 4.449, 30.414], [4.036, 6.093, 26.202], [4.138, 7.379, 28.368], [6.227, 8.797, 28.335], [6.18, 10.238, 26.238], [4.149, 5.955, 30.461], [4.136, 7.388, 32.576], [6.188, 8.897, 32.62], [6.187, 10.233, 30.442]]}, "superlattice_after_relaxing": {"cell_A": [[8.323, 0.0, 0.0], [0.0, 11.77, 0.0], [0.0, 0.0, 33.68]], "symbols": ["In", "As", "In", "As", "In", "As", "In", "As", "In", "As", "In", "As", "Ga", "As", "Ga", "As", "In", "As", "Ga", "As", "Ga", "As", "Ga", "As", "Ga", "As", "Ga", "Sb", "Ga", "As", "Ga", "As", "In", "As", "In", "As", "In", "As", "In", "As", "In", "As", "In", "As", "Ga", "As", "Ga", "As", "In", "As", "Ga", "As", "Ga", "As", "Ga", "As", "Ga", "As", "Ga", "Sb", "Ga", "As", "Ga", "As", "Hg", "S", "Cd", "S", "Cd", "Te", "Cd", "S", "Cd", "S", "Cd", "S", "Cd", "Se", "Cd", "S", "Cd", "S", "Cd", "Te", "Cd", "S", "Cd", "S", "Cd", "S", "Cd", "S", "Cd", "S", "Cd", "S", "Hg", "S", "Cd", "S", "Cd", "Te", "Cd", "S", "Cd", "S", "Cd", "S", "Cd", "Se", "Cd", "S", "Cd", "S", "Cd", "Te", "Cd", "S", "Cd", "S", "Cd", "S", "Cd", "S", "Cd", "S", "Cd", "S"], "positions_A": [[0.027, 0.088, 1.181], [8.226, 1.756, 3.173], [2.118, 3.16, 3.175], [2.204, 4.585, 0.993], [8.268, 11.897, 5.234], [8.222, 1.763, 7.268], [2.112, 3.162, 7.258], [2.066, 4.773, 5.219], [8.288, 5.918, 1.155], [8.237, 7.499, 3.259], [2.12, 8.951, 3.219], [2.112, 10.359, 1.033], [8.286, 6.064, 5.24], [0.007, 7.569, 7.182], [2.119, 8.946, 7.274], [2.178, 10.485, 5.346], [4.147, 0.176, 1.092], [4.246, 1.627, 3.281], [6.19, 3.152, 3.257], [6.107, 4.477, 1.18], [4.212, 11.877, 5.242], [4.256, 1.642, 7.171], [6.201, 3.143, 7.274], [6.236, 4.608, 5.279], [4.186, 5.974, 1.14], [4.227, 7.382, 3.182], [6.184, 8.845, 3.264], [6.22, 10.169, 1.036], [4.178, 6.03, 5.244], [4.16, 7.462, 7.274], [6.211, 8.851, 7.198], [6.139, 10.329, 5.234], [0.025, 0.209, 9.343], [8.24, 1.775, 11.429], [2.119, 3.197, 11.55], [2.184, 4.675, 9.393], [8.28, 11.87, 13.435], [8.249, 1.667, 15.501], [2.14, 3.057, 15.59], [2.079, 4.784, 13.632], [8.267, 6.053, 9.347], [8.233, 7.455, 11.575], [2.114, 8.905, 11.481], [2.079, 10.364, 9.292], [8.28, 6.069, 13.582], [0.012, 7.592, 15.508], [2.103, 8.944, 15.484], [2.185, 10.492, 13.572], [4.136, 0.202, 9.357], [4.24, 1.638, 11.56], [6.196, 3.158, 11.456], [6.13, 4.493, 9.349], [4.206, 11.899, 13.515], [4.26, 1.514, 15.524], [6.203, 2.979, 15.383], [6.233, 4.592, 13.509], [4.21, 6.042, 9.333], [4.246, 7.354, 11.44], [6.201, 8.816, 11.624], [6.244, 10.219, 9.421], [4.193, 6.061, 13.533], [4.149, 7.545, 15.497], [6.222, 8.895, 15.56], [6.138, 10.346, 13.559], [8.282, 11.785, 17.424], [0.039, 1.227, 19.749], [2.087, 2.743, 19.81], [2.074, 4.328, 17.777], [0.01, 11.398, 21.699], [0.038, 1.266, 23.933], [2.231, 2.96, 24.027], [2.129, 4.274, 21.852], [0.14, 6.016, 17.574], [0.027, 7.244, 19.801], [2.085, 8.72, 19.669], [2.075, 10.143, 17.518], [0.011, 5.684, 21.823], [0.021, 7.217, 23.981], [2.131, 8.783, 23.998], [2.14, 10.072, 21.812], [4.185, -0.11, 17.578], [4.134, 1.223, 19.773], [6.25, 2.616, 19.862], [6.236, 4.315, 17.633], [4.147, 11.611, 21.898], [4.126, 1.253, 24.011], [6.092, 2.836, 23.852], [6.197, 4.29, 21.791], [4.009, 5.995, 17.58], [4.134, 7.25, 19.782], [6.239, 8.642, 19.708], [6.243, 10.094, 17.578], [4.151, 5.818, 21.875], [4.14, 7.222, 24.011], [6.19, 8.732, 23.986], [6.184, 10.078, 21.816], [8.302, 11.559, 26.254], [0.045, 1.231, 28.366], [2.105, 2.747, 28.243], [2.13, 4.27, 26.191], [0.023, 11.403, 30.347], [0.005, 1.467, 32.444], [2.248, 3.119, 32.53], [2.127, 4.284, 30.274], [0.142, 5.839, 26.218], [0.03, 7.26, 28.319], [2.102, 8.732, 28.307], [2.129, 10.108, 26.177], [0.005, 5.655, 30.303], [0.031, 7.163, 32.493], [2.16, 8.752, 32.667], [2.147, 10.055, 30.465], [4.169, -0.124, 26.171], [4.134, 1.216, 28.342], [6.239, 2.615, 28.517], [6.224, 4.226, 26.242], [4.146, 11.613, 30.486], [4.15, 1.398, 32.531], [6.073, 3.085, 32.678], [6.194, 4.291, 30.435], [4.054, 5.929, 26.205], [4.142, 7.246, 28.366], [6.232, 8.659, 28.228], [6.189, 10.092, 26.142], [4.149, 5.791, 30.445], [4.153, 7.096, 32.702], [6.177, 8.657, 32.438], [6.187, 10.084, 30.34]]}, "run_times": ["r²SCAN+rVV10 relaxation of a strained layer in VASP, 2 runs (32 atoms): 1,567 to 2,198 s each on 16 vCPUs (AMD EPYC).", "r²SCAN and HSE06 levels of a strained layer in VASP, 2 runs (32 atoms): 1,713 to 2,327 s each on 16 vCPUs (Intel Xeon).", "r²SCAN levels of a strained layer, without and with spin–orbit coupling, in VASP, 2 runs (32 atoms): 775 to 791 s each on 16 vCPUs (AMD EPYC, Intel Xeon).", "r²SCAN relaxation of the superlattice in VASP (128 atoms): 3,098 s on 60 vCPUs (Intel Xeon)."]}